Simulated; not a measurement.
{"material": "GaN with Mg on 8.33% of the cation sites and Sn on 8.33% of the cation sites, stress-free", "wanted": "its permittivity, stiffness and piezoelectric constants", "series": ["GaN with 4 Mg on cation sites and 4 X on cation sites, in a cell of 48 formula units, stress-free: the element X changes", "GaN with 4 X on cation sites and 4 Sn on cation sites, in a cell of 48 formula units, stress-free: the element X changes", "GaN with n Mg on cation sites and n Sn on cation sites, in a cell of 48 formula units, stress-free: the number n changes"], "method": "Plane-wave PAW DFT in our DFT code, at 0 K, in a neutral periodic cell of 48 formula units, Ga40Mg4Sn4N48, with a smooth cutoff centred at 570 eV (510 in HSE06). Structures were searched with the learned potential PET-MAD, and relaxed on the forces of r²SCAN+rVV10. The cations are in one fixed quasi-random arrangement. The cell's a and c are relaxed, and it keeps its hexagonal shape. Values in r²SCAN, PBEsol, LDA and HSE06 are each relaxed again in that functional, on its own lattice. Gaps are between the last filled and the first empty level on four k-points that include Γ, after a search for lower electronic states. Optical permittivities and Born charges are by perturbation theory, on k-points that our DFT code refines. The ions' harmonic response, the stiffness and the Berry phases are by finite differences on a shifted 2×2×2 k-mesh, and in HSE06 on those four points.", "definitions": "Permittivities are relative and at fixed strain, stiffnesses are at fixed field, and piezoelectric constants are the proper ones. All are those of one domain, with no part from moving walls, hopping defects or a change of phase. Axis 3 is c, from a cation to the anion that it bonds along c, and the tensors are averaged about it. d33f = e33/C33 and e31f = e31 − e33·C13/C33 are a clamped film's, kt² = e33²/(e33² + ε₀·ε33·C33), and the sound speed is the longitudinal one at open circuit. The effective polar frequency is that at which one vibration with all the Born charges' strength would give the ions' part of the permittivity. The shifts are means along axis 3, for a field or a strain along it, and linearity is tested only there. Coordinations are Hoppe's effective ones.", "known_errors": ["Mean errors of r²SCAN+rVV10 against measurements at room temperature, with marks that were set beforehand: undoped wurtzites' stiffness, 5% on 15 values (mark 10%); undoped wurtzites' piezoelectric constants, 17% on 6 values (mark 20%); undoped wurtzites' static permittivity, 8% on 5 values (mark 15%); d33 in wurtzite alloys other than AlScN, 57% on 4 values (mark 30%), which misses; their gain in d33, 37% on 6 changes with doping (mark 50%); wurtzites' optical permittivity, 12% on 11 values (mark 10%) and 37% on 5 changes with doping (mark 50%), which misses.", "For GaN alone, the sizes were off by these amounts: static permittivity +0 to +1% (2 values); stiffness −2 to +5% (5 values); optical permittivity +1% (1 value).", "Most alloys' measured values are films' or resonators', and laboratories differ by up to about half, so that error may not all be the method's. Strained films, GaN's piezoelectric constants and hosts other than AlN, GaN and ZnO weren't checked against measurements.", "Against denser k-meshes, in three alloys, the semilocal permittivities, stiffnesses and e33 moved by 0.2% at most, and the shears' e by under 2%.", "In 8 polar cells VASP, along our DFT code's patterns of shifts, differed on average by 12.6% in the ions' part of ε33, 1.2% in e33 and 0.3% in C33.", "In 12 nitride alloys, the standard deviation between two or three quasi-random arrangements was 0 to 8% in e33, 1 to 12% in d33f and 0 to 5% in ε33."], "phases": {"wurtzite": {"static_permittivity_33": {"r²SCAN+rVV10": 11.14, "r²SCAN": 11.23, "PBEsol": 11.95, "LDA": 11.44, "HSE06": 10.8}, "static_permittivity_11": {"r²SCAN+rVV10": 9.89, "r²SCAN": 9.95, "PBEsol": 10.58, "LDA": 10.15, "HSE06": 9.54}, "optical_permittivity_33": {"r²SCAN+rVV10": 5.75, "r²SCAN": 5.74, "PBEsol": 6.35, "LDA": 6.11, "HSE06": 5.34}, "optical_permittivity_11": {"r²SCAN+rVV10": 5.55, "r²SCAN": 5.54, "PBEsol": 6.11, "LDA": 5.89, "HSE06": 5.18}, "e33_C_per_m2": {"r²SCAN+rVV10": 0.98, "r²SCAN": 0.91, "PBEsol": 0.94, "LDA": 1.01, "HSE06": 0.94}, "e31_C_per_m2": {"r²SCAN+rVV10": -0.49, "r²SCAN": -0.46, "PBEsol": -0.48, "LDA": -0.52, "HSE06": -0.46}, "e15_C_per_m2": {"r²SCAN+rVV10": -0.34, "r²SCAN": -0.31, "PBEsol": -0.33, "LDA": -0.36, "HSE06": -0.32}, "d33_pm_per_V": {"r²SCAN+rVV10": 3.8, "r²SCAN": 3.5, "PBEsol": 3.9, "LDA": 3.9, "HSE06": 3.6}, "d31_pm_per_V": {"r²SCAN+rVV10": -1.9, "r²SCAN": -1.7, "PBEsol": -1.9, "LDA": -2.0, "HSE06": -1.7}, "d15_pm_per_V": {"r²SCAN+rVV10": -3.9, "r²SCAN": -3.5, "PBEsol": -4.0, "LDA": -4.1, "HSE06": -3.5}, "d33f_pm_per_V": {"r²SCAN+rVV10": 2.79, "r²SCAN": 2.61, "PBEsol": 2.83, "LDA": 2.85, "HSE06": 2.67}, "e31f_C_per_m2": {"r²SCAN+rVV10": -0.76, "r²SCAN": -0.7, "PBEsol": -0.74, "LDA": -0.8, "HSE06": -0.72}, "thickness_coupling_kt2_percent": {"r²SCAN+rVV10": 2.7, "r²SCAN": 2.3, "PBEsol": 2.5, "LDA": 2.8, "HSE06": 2.6}, "C33_GPa": {"r²SCAN+rVV10": 352, "r²SCAN": 348, "PBEsol": 332, "LDA": 356, "HSE06": 351}, "C11_GPa": {"r²SCAN+rVV10": 334, "r²SCAN": 331, "PBEsol": 314, "LDA": 334, "HSE06": 338}, "C12_GPa": {"r²SCAN+rVV10": 130, "r²SCAN": 125, "PBEsol": 122, "LDA": 131, "HSE06": 127}, "C13_GPa": {"r²SCAN+rVV10": 97, "r²SCAN": 93, "PBEsol": 92, "LDA": 100, "HSE06": 96}, "C44_GPa": {"r²SCAN+rVV10": 88, "r²SCAN": 89, "PBEsol": 82, "LDA": 87, "HSE06": 91}, "sound_speed_along_c_km_per_s": {"r²SCAN+rVV10": 7.8, "r²SCAN": 7.76, "PBEsol": 7.59, "LDA": 7.75, "HSE06": 7.8}, "gap_eV": {"r²SCAN+rVV10": 1.67, "r²SCAN": 1.67, "PBEsol": 1.22, "LDA": 1.39, "HSE06": 2.52}, "lattice_constants_A": {"r²SCAN+rVV10": [3.218, 5.221], "r²SCAN": [3.226, 5.233], "PBEsol": [3.224, 5.233], "LDA": [3.194, 5.187], "HSE06": [3.225, 5.223]}, "what_explains_them_in_r²SCAN+rVV10": {"c_over_a": 1.622, "mean_u": 0.3782, "least_and_most_buckling_of_a_column_A": [0.52, 0.69], "volume_per_cation_site_A3": 23.42, "density_g_per_cm3": 5.958, "by_element": {"Ga": {"coordination": 4.0, "bond_A": 1.949, "bader_charge_e": 1.66, "born_charge_11_33_e": [2.65, 2.78], "shift_against_N_pm_per_MV_per_cm": 0.24, "shift_against_N_pm_per_percent_of_strain": 0.83}, "Mg": {"coordination": 4.0, "bond_A": 2.049, "bader_charge_e": 1.7, "born_charge_11_33_e": [1.86, 2.02], "shift_against_N_pm_per_MV_per_cm": 0.24, "shift_against_N_pm_per_percent_of_strain": 1.1}, "Sn": {"coordination": 4.0, "bond_A": 2.05, "bader_charge_e": 2.04, "born_charge_11_33_e": [3.27, 3.38], "shift_against_N_pm_per_MV_per_cm": 0.32, "shift_against_N_pm_per_percent_of_strain": 1.56}, "N": {"coordination": 3.9, "bond_A": 1.963, "bader_charge_e": -1.69, "born_charge_11_33_e": [-2.63, -2.77]}}, "largest_shear_stress_that_the_held_shape_leaves_GPa": 0.2, "effective_polar_frequency_11_33_per_cm": [540, 508], "ions'_part_of_the_permittivity_33": {"linear": 5.4, "between fields of ±1 MV/cm": 5.4}, "with_the_ions_clamped": {"e33_C_per_m2": -0.77, "C33_GPa": 432}, "ions'_part_of_e33_C_per_m2": {"linear": 1.75, "between strains of ±0.5%": 1.75}}}}, "changes": {"from": "GaN, stress-free", "the wurtzite phase's static permittivity along c": {"r²SCAN+rVV10": 0.6, "r²SCAN": 0.6, "PBEsol": 0.76, "LDA": 0.74, "HSE06": 0.52, "methods_agree_on_the_sign": "yes"}, "the wurtzite phase's e33, in C/m²": {"r²SCAN+rVV10": 0.19, "r²SCAN": 0.18, "PBEsol": 0.19, "LDA": 0.2, "HSE06": 0.17, "methods_agree_on_the_sign": "yes"}, "the wurtzite phase's d33 with its plane clamped, in pm/V": {"r²SCAN+rVV10": 0.83, "r²SCAN": 0.79, "PBEsol": 0.87, "LDA": 0.87, "HSE06": 0.75, "methods_agree_on_the_sign": "yes"}, "the wurtzite phase's thickness coupling kt², in %": {"r²SCAN+rVV10": 1.1, "r²SCAN": 0.9, "PBEsol": 1.0, "LDA": 1.1, "HSE06": 1.0, "methods_agree_on_the_sign": "yes"}, "the wurtzite phase's C33, in GPa": {"r²SCAN+rVV10": -52, "r²SCAN": -51, "PBEsol": -50, "LDA": -53, "HSE06": -50, "methods_agree_on_the_sign": "yes"}}, "r²SCAN+rVV10_structure_of_the_wurtzite_phase": {"cell_A": [[9.655, 0.0, 0.0], [0.0, 11.149, 0.0], [0.0, 0.0, 10.441]], "fractional_positions": {"Ga": "0.9991 0.9990 0.9971; 0.1666 0.2471 0.9977; 0.0024 0.1625 0.2500; 0.1656 0.4100 0.2485; 0.0002 0.9989 0.5009; 0.1658 0.2449 0.5016; 0.9998 0.1657 0.7494; 0.1649 0.4128 0.7521; 0.0026 0.5012 0.9940; 0.1642 0.7531 0.9937; 0.0009 0.6707 0.2534; 0.1640 0.9230 0.2516; 0.9984 0.5014 0.5069; 0.1596 0.7578 0.5058; 0.0011 0.6683 0.7490; 0.1665 0.9192 0.7497; 0.3337 0.9994 0.9971; 0.5014 0.2492 0.9981; 0.3325 0.1669 0.2502; 0.4989 0.4071 0.2484; 0.5004 0.2429 0.5024; 0.3348 0.1632 0.7492; 0.3334 0.4970 0.9957; 0.4984 0.7534 0.9889; 0.5015 0.9269 0.2532; 0.5037 0.7588 0.5095; 0.4982 0.9190 0.7504; 0.8318 0.2472 0.9921; 0.6651 0.1605 0.2512; 0.6676 0.9984 0.5019; 0.8333 0.2446 0.5053; 0.6646 0.1659 0.7497; 0.8337 0.4168 0.7510; 0.6639 0.4992 0.9901; 0.8368 0.7527 0.9923; 0.8343 0.9231 0.2520; 0.6696 0.4990 0.5107; 0.8369 0.7532 0.5061; 0.6684 0.6687 0.7492; 0.8351 0.9178 0.7505", "Mg": "0.3327 0.0015 0.4995; 0.5015 0.4114 0.7534; 0.3315 0.6699 0.7553; 0.6670 0.0002 0.9960", "Sn": "0.3286 0.6692 0.2425; 0.3326 0.4965 0.5062; 0.8369 0.4120 0.2492; 0.6695 0.6723 0.2515", "N": "0.9993 0.0011 0.1862; 0.1643 0.2483 0.1864; 0.9985 0.1661 0.4373; 0.1561 0.4136 0.4354; 0.9992 0.0022 0.6874; 0.1653 0.2481 0.6886; 0.0000 0.1662 0.9373; 0.1657 0.4142 0.9403; 0.0076 0.5052 0.1856; 0.1562 0.7572 0.1848; 0.9986 0.6646 0.4392; 0.1584 0.9149 0.4343; 0.0004 0.4996 0.6916; 0.1585 0.7553 0.6881; 0.0010 0.6654 0.9373; 0.1655 0.9182 0.9393; 0.3320 0.0009 0.1885; 0.5017 0.2457 0.1884; 0.3321 0.1767 0.4336; 0.5102 0.4143 0.4363; 0.3313 0.9991 0.6947; 0.4996 0.2408 0.6848; 0.3332 0.1673 0.9396; 0.4986 0.4162 0.9492; 0.3326 0.4910 0.1916; 0.5006 0.7601 0.1825; 0.3333 0.6742 0.4421; 0.5078 0.9144 0.4364; 0.3259 0.4961 0.6967; 0.5073 0.7534 0.6905; 0.3307 0.6649 0.9561; 0.4929 0.9146 0.9360; 0.6687 0.9991 0.1933; 0.8338 0.2408 0.1840; 0.6691 0.1660 0.4385; 0.8340 0.4149 0.4461; 0.6692 0.9996 0.6892; 0.8339 0.2507 0.6902; 0.6662 0.1743 0.9344; 0.8352 0.4177 0.9418; 0.6609 0.4979 0.1844; 0.8421 0.7552 0.1847; 0.6684 0.6655 0.4474; 0.8344 0.9157 0.4394; 0.6740 0.5036 0.6919; 0.8352 0.7508 0.6902; 0.6679 0.6674 0.9408; 0.8413 0.9135 0.9349"}}, "run_times": ["one phase's search with PET-MAD, and its r²SCAN+rVV10 relaxations in our DFT code, 2 runs (96 atoms): 107 to 159 s each on 8 vCPUs (AMD EPYC).", "r²SCAN+rVV10 relaxations and responses to fields and strains, for 1 phase, in our DFT code (96 atoms): 129 s on one H100.", "the phases relaxed again in r²SCAN, in our DFT code, with steps from PET-MAD (96 atoms): 105 s on 8 vCPUs (Intel Xeon).", "r²SCAN relaxations and responses to fields and strains, for 1 phase, in our DFT code (96 atoms): 85 s on one H100.", "the phases relaxed again in PBEsol, in our DFT code, with steps from PET-MAD (96 atoms): 30 s on 8 vCPUs (AMD EPYC).", "PBEsol relaxations and responses to fields and strains, for 1 phase, in our DFT code (96 atoms): 74 s on one H100.", "the phases relaxed again in LDA, in our DFT code, with steps from PET-MAD (96 atoms): 156 s on 8 vCPUs (Intel Xeon).", "LDA relaxations and responses to fields and strains, for 1 phase, in our DFT code (96 atoms): 68 s on one H100.", "HSE06 relaxations and responses to fields and strains, for 1 phase, in our DFT code (96 atoms): 227 s on one H100."]}